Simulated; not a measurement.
{"formula": "Zr2PtSi2", "space_group": "C2/m", "property": "plasma frequency and Fermi velocity", "method": {"name": "r²SCAN", "program": "The DFT code and BoltzTraP2 26.3.1", "known_error": "In our tests on 28 metals, its plasma frequencies missed the measured ones by 13% in the median and were mostly too high, most of all in the magnets Fe and FeSn, at 1.7 and 2.6 times the measured."}, "notes": ["BoltzTraP2 interpolated the bands from 907 irreducible k-points. The sums over the Fermi surface are at 300 K, without spin–orbit coupling. The plasma frequency is Drude's, unscreened. All electrons are taken to have one mean free path λ, which isn't calculated. Correlations that make electrons heavier are left out."], "values": {"plasma_frequency_eV": 2.84, "rms_fermi_velocity_1e5_m_per_s": 3.38, "resistivity_times_mean_free_path_1e-16_ohm_m2": 22.6, "lowest_plasma_frequency_eV": 2.68, "highest_plasma_frequency_eV": 3.07, "resistivity_times_mean_free_path_along_best_axis_1e-16_ohm_m2": 20.4, "resistivity_times_mean_free_path_along_worst_axis_1e-16_ohm_m2": 25.1}, "structure": {"cell": {"a": 10.202, "b": 3.968, "c": 9.568, "beta": 117.95}, "sites": [["Zr", "4i", 0.0111, 0, 0.1837], ["Zr", "4i", 0.1893, 0, 0.602], ["Pt", "4i", 0.2835, 0, 0.1451], ["Si", "4i", 0.3681, 0, 0.9359], ["Si", "4i", 0.4739, 0, 0.612]], "relaxed_in": "r²SCAN", "starting_structure": "a calculated one from the Alexandria database"}, "ground_state": {"method": "r²SCAN", "program": "dft", "energy_above_hull_meV_per_atom": 40, "magnetic_order": "none"}, "notes_on_the_results": {"notes": ["The plasma frequency is 3.07 eV at 3° from [10−1], 2.76 along b and 2.68 at 7° from [101], with a root mean square of 2.84. On their own k-mesh, these sums have 0.46 states per eV and atom at the Fermi level.", "The resistivity times λ is 20.4 × 10⁻¹⁶ Ω m² at 10° from [10−1], 22.7 along b and 25.1 at 6° from [101], with a harmonic mean of 22.6.", "The remaining notes are on the crystal's structure and ground state.", "Another structure of this formula, one from Alexandria in space group Immm, lies 6 meV per atom below the crystal."]}, "run_times": {"this_property": ["r²SCAN single point with band energies, 5 runs (10 atoms, 288 k-points): from 10 s (bands at 134 k-points) to 19 s (bands at 907 k-points) on 16 vCPUs (AMD EPYC), summing to 68 s.", "BoltzTraP2, band interpolation and Boltzmann transport, 3 runs (10 atoms, 5 bands): from 4 s (134 irreducible k-points) to 5 s (907 irreducible k-points) on 4 vCPUs (Intel Xeon), summing to 14 s.", "Together these used 19 vCPU-minutes."]}}